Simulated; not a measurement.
{"material": "amorphous In₃₆Al₂₆Ga₂₄Sn₁₄ oxide", "nominal_atomic_percent": {"Al": 10.12, "Ga": 9.34, "In": 14.01, "O": 61.09, "Sn": 5.45}, "how_its_cells_were_made": "The learned potential PET-MAD-S 1.6 cooled 6 melts of about 102 atoms (starting temperature 3300 to 3500 K) at 72 to 78 K/ps, with its pressure corrected to DFT's, to 45% of their starting temperature, and then to 300 K in a few ps. VASP, in r²SCAN+rVV10 without spin, then relaxed each glass's atoms and volume at 0 K. Springs kept the hot anions from pairing. So fast a quench leaves more disorder than a real glass has, and the composition may really crystallise or unmix.", "cell": "Number 3 of 6. One cell's values scatter about the glass's.", "atoms_in_the_cell": {"Al": 10, "Ga": 9, "In": 15, "O": 63, "Sn": 6}, "structure": {"method": "A learned potential's quench, last relaxed in r²SCAN+rVV10 by our DFT code.", "cubic_cell_side_angstrom": 10.852, "positions_angstrom": {"Al": [[3.86, 4.98, 7.48], [7.24, 3.6, 3.02], [1.89, 0.6, 8.98], [3.74, 2.88, 9.92], [9.36, 5.75, 3.99], [8.76, 5.79, 6.71], [6.49, 8.75, 4.54], [5.65, 1.22, 0.9], [0.62, 10.25, 3.04], [6.04, 7.04, 7.57]], "Ga": [[10.16, 2.08, 2.63], [4.14, 10.75, 3.63], [10.52, 5.93, 9.05], [9.81, 9.92, 8.24], [8.11, 7.44, 9.84], [2.35, 8.39, 4.74], [1.77, 1.87, 4.47], [7.94, 8.05, 2.22], [6.59, 3.93, 6.08]], "In": [[0.9, 2.57, 0.16], [4.53, 9.44, 7.03], [0.01, 7.86, 1.28], [4.43, 7.01, 2.59], [1.68, 8.54, 8.39], [9.19, 2.56, 5.38], [9.74, 8.95, 5.46], [0.89, 3.15, 7.43], [0.96, 6.08, 6.05], [2.82, 5.83, 10.58], [6.31, 4.33, 9.66], [9.08, 2.92, 9.17], [7.81, 0.24, 3.28], [9.49, 4.9, 0.94], [7.35, 1.03, 7.48]], "O": [[0.32, 5.43, 4.16], [0.07, 2.53, 4.32], [9.82, 2.36, 7.27], [3.75, 9.18, 2.47], [10.56, 4.27, 9.95], [2.0, 0.43, 3.39], [6.33, 7.55, 3.22], [8.82, 10.49, 6.74], [6.15, 8.27, 6.15], [10.0, 0.29, 3.34], [1.99, 1.74, 6.26], [6.52, 6.44, 9.32], [1.37, 6.23, 1.29], [8.65, 4.56, 5.29], [5.01, 10.36, 0.2], [2.52, 3.39, 3.75], [6.96, 5.68, 6.76], [4.18, 1.61, 4.65], [1.12, 9.59, 1.47], [1.39, 6.6, 9.19], [7.19, 2.11, 5.69], [8.18, 9.11, 4.03], [10.66, 8.58, 7.29], [2.74, 6.79, 3.84], [7.06, 8.02, 0.53], [0.51, 10.22, 9.26], [5.36, 0.51, 7.21], [2.8, 10.27, 7.93], [5.98, 10.36, 3.98], [4.53, 6.75, 0.52], [9.36, 6.89, 5.42], [10.47, 5.06, 7.27], [0.68, 1.94, 9.06], [8.45, 0.93, 9.32], [3.16, 2.02, 8.5], [2.6, 3.72, 0.12], [2.24, 4.62, 6.91], [3.09, 8.64, 10.26], [8.4, 4.83, 2.71], [2.41, 0.9, 10.72], [9.24, 9.31, 1.48], [0.2, 3.66, 1.88], [4.25, 1.12, 2.1], [0.63, 8.93, 4.2], [9.45, 7.0, 2.63], [3.65, 9.61, 5.11], [4.79, 3.68, 6.67], [2.1, 7.7, 6.42], [10.07, 1.41, 0.82], [8.0, 3.9, 10.75], [9.7, 6.74, 10.74], [5.74, 8.67, 8.57], [5.99, 4.06, 4.21], [3.85, 4.92, 2.32], [7.22, 3.25, 8.07], [8.93, 6.64, 8.32], [4.36, 6.6, 7.42], [7.27, 0.48, 1.25], [8.71, 9.22, 9.58], [4.18, 4.54, 9.21], [6.07, 2.8, 1.98], [5.32, 2.36, 10.4], [8.39, 2.28, 3.29]], "Sn": [[3.04, 10.13, 0.83], [3.99, 1.83, 6.67], [8.84, 10.73, 0.13], [5.23, 8.4, 10.44], [1.83, 5.08, 2.88], [4.45, 3.09, 3.16]]}}, "density": {"method": "The volume that VASP's r²SCAN+rVV10 gave after the learned potential's quench.", "known_error": "It was 4% from the measured density (root mean square) in 45 oxide glasses and dense films.", "g_per_cm3": 5.64}, "thermal_conductivity": {"method": "Calculated by the harmonic theory of Allen and Feldman, in r²SCAN+rVV10 without spin, by our plane-wave PAW DFT code. That relaxed the cell's atoms again at its volume, to 0.003 eV/Å, and found its force constants by perturbation theory, at 500 eV and Γ. They were interpolated to 4×4×4 wavevectors, with the long-ranged forces of the Born charges. A mode's diffusivity sums its couplings to the others by the heat flux, and we gave that sum's delta function a Gaussian's standard deviation of 1.1 meV, which is four spacings of the lower half of the modes. The modes have Bose–Einstein statistics, and the structure is frozen at every temperature. Anharmonicity, the long free paths of sound waves, any electrons' heat and a film's interfaces are left out.", "known_error": "It usually reads low, and it failed its check on films. For about 55 bulk oxide glasses at room temperature, it gave a median 0.8 of the measured value, and 0.65 to 1.1 for eight in ten. About a quarter of those were measured as diffusivities, which we multiplied by our own heat capacities. For 19 oxide and nitride films the median was 0.8 too, but that range was 0.5 to 1.6, and it predicted the changes between one laboratory's films no better than assuming none. In–Zn and In–Ga–Zn oxides read 0.45 to 0.75, and no oxide of Hf or Zr could be checked. Other temperatures are nearly unchecked, and the cold values can be much lower still, as Si₃N₄'s was at 100 K.", "at_300_k_w_per_m_k": 0.813, "along_x_y_and_z_at_300_k_w_per_m_k": [0.827, 0.795, 0.817], "by_temperature_w_per_m_k": {"100 K": 0.422, "150 K": 0.571, "200 K": 0.679, "250 K": 0.757, "300 K": 0.813, "400 K": 0.882, "500 K": 0.921, "600 K": 0.944}}, "dielectric_response": {"method": "Perturbation theory in r²SCAN+rVV10 by our DFT code, on a shifted 2×2×2 mesh, with the ions' part from the harmonic modes at Γ. One soft mode can dominate that part in a cell.", "known_error": "These weren't themselves checked against measurements. In 356 oxide cells both constants were a median 2% above those of a method in VASP, whose static constant erred by about 25% against measured oxides. That one was 1.6 to 1.8 times too high for five of nine films with much La or Zr, and only 0.4 to 0.6 of the four highest measured constants, those of Nb₂O₅, SrTa₂O₆, LaLuO₃ and a bismuth borate.", "electronic_dielectric_constant": 3.85, "static_dielectric_constant": 12.7, "mean_born_charges_e": {"Al": 2.83, "Ga": 3.0, "In": 3.22, "O": -2.03, "Sn": 4.0}}, "run_times": ["r²SCAN+rVV10 relaxation, perturbation theory with a field and Allen–Feldman sums in our DFT code (103 atoms): 807 s on 16 vCPUs (AMD EPYC)."]}